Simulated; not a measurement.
{"formula": "Ho7Co6Sn23", "space_group": "P-3m1", "property": "electric field gradients and quadrupole couplings", "method": {"name": "r²SCAN", "program": "our DFT code", "known_error": "In our tests on 74 crystals, 83 quadrupole couplings of various elements lay typically 10% from the measured ones, and within 25% four times in five, though small ones can be far off."}, "notes": ["The gradients are for atoms at rest. Vzz is the tensor's principal value of largest size. A coupling is the size of eQVzz/h, for the isotope's tabulated quadrupole moment Q (Stone, IAEA, INDC(NDS)-0833, 2021). A site's number counts its element's sites in the structure's order.", "Spin–orbit coupling is left out, which can move the gradients at and beside Sn. In our tests it moved some heavy elements' by next to nothing, and Bi's in Bi₂Se₃ by over half.", "In our tests on five metals of lanthanides with 4f in the core, each relaxed in both codes, our DFT code's and VASP's gradients at atoms other than the lanthanide and Pt differed by up to a quarter, and small ones and their asymmetries by more.", "Any hyperfine field from the 4f moments of Ho is left out.", "The remaining notes are on the crystal's structure and ground state.", "Ho is calculated as trivalent, with its 4f electrons held in the core, so their moment and levels are left out. Its PAW file is pslibrary's, regenerated with an added f projector that was set by agreement with VASP.", "r²SCAN puts the magnetic metals Cr, Fe and Co too low in energy beside many of their compounds, so one that has been made can seem unstable, most of all where that element is among its competing phases. r²SCAN puts grey tin, the reference for Sn, about 0.1 eV per atom too far below white tin, the metal (against the real difference in Mehl et al., arXiv:2010.07168). So a metal's formation energy can be about 0.1 eV too high for each Sn atom, as our fit to measured intermetallics also finds, with a wide scatter. That changes its energy above the hull only where elemental Sn is a competing phase.", "The ground state's values with spin–orbit coupling are our DFT code's without it, plus the changes that VASP finds in r²SCAN, since our DFT code can't add it with our PAW files that hold 4f electrons in the core."], "caution": "Some of these results are doubtful; see the notes after them.", "structure": {"cell": {"a": 9.644, "c": 9.82}, "sites": [["Ho", "1a", 0, 0, 0], ["Ho", "6i", 0.4786, 0.5214, 0.3067], ["Co", "6i", 0.1675, 0.8325, 0.8029], ["Sn", "1b", 0, 0, 0.5], ["Sn", "2d", "1/3", "2/3", 0.1157], ["Sn", "2d", "1/3", "2/3", 0.8207], ["Sn", "6g", 0.3469, 0, 0], ["Sn", "6i", 0.1171, 0.8829, 0.2757], ["Sn", "6i", 0.2193, 0.7807, 0.5486]], "relaxed_in": "r²SCAN", "starting_structure": "a measured one from the Crystallography Open Database"}, "values": {"sites": {"Ho1": {"Vzz_1e21_V_per_m2": null}, "Ho2": {"Vzz_1e21_V_per_m2": null}, "Co": {"Vzz_1e21_V_per_m2": -1.81, "asymmetry": 0.96, "Vzz_axis": "at right angles to c", "isotope": "59Co", "quadrupole_coupling_size_MHz": 18.4, "highest_NQR_line_MHz": 3.55}, "Sn1": {"Vzz_1e21_V_per_m2": -0.92, "asymmetry": 0.0}, "Sn2": {"Vzz_1e21_V_per_m2": -12.6, "asymmetry": 0.0}, "Sn3": {"Vzz_1e21_V_per_m2": 8.07, "asymmetry": 0.0}, "Sn4": {"Vzz_1e21_V_per_m2": -22.6, "asymmetry": 0.98}, "Sn5": {"Vzz_1e21_V_per_m2": -15.9, "asymmetry": 0.94}, "Sn6": {"Vzz_1e21_V_per_m2": 26.3, "asymmetry": 0.24}}}, "ground_state": {"method": "r²SCAN", "program": "our DFT code", "energy_above_hull_meV_per_atom": 8, "magnetic_order_without_4f_moments": "none"}, "notes_on_the_results": {"notes": ["In 10²¹ V/m², Vzz comes out as −1.62 (asymmetry 0.00) at Ho1 and +4.7 (asymmetry 0.05) at Ho2. That isn't given as a value, since the 4f electrons are frozen as a round shell, which leaves out their own gradient.", "By Löwdin's projections, Co's d orbitals hold 8.06 electrons, and dxy + dx²−y² − (dxz + dyz)/2 − dz² is −0.05, with z along the axis of Vzz. These counts move charge from anions to cations, so they compare only between sites with like neighbours, and to about 0.03 electron. A positive imbalance makes Vzz more positive, but uneven p orbitals, which aren't counted, often outweigh it.", "At Sn1, Sn2, Sn3, Sn4, Sn5 and Sn6, a coarser mesh of k-points may change the gradient by up to a quarter, or by 0.04 × 10²¹ V/m² where it is small.", "Where the asymmetry is near 1, Vzz's sign and axis say little."]}, "run_times": {"this_property": ["Our DFT code, r²SCAN single point with electric field gradients, 2 runs (36 atoms): 24 s (5×5×5 k-mesh) and 63 s (144 k-points) on 16 vCPUs.", "Our DFT code, r²SCAN single point (36 atoms, 5×5×5 k-mesh): 2.1 min on 16 vCPUs (Intel Xeon).", "Together these used 58 vCPU-minutes."]}}